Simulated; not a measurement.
{"step": "Si(CH3)3(OH)* → Si(CH3)2(OH)* + CH3*", "face": "W(110)", "about": "Part of a network of reactions for the thermal atomic layer deposition of W on itself. The slab was cut from the crystal at rev-vdW-DF2's lattice (a = 3.172 Å), and is 6.7 Å thick, with its lowest 50% of atoms held. In rev-vdW-DF2's tests of this slab with Cl, CO and an adatom, a finer k-mesh than the energies' moved an energy of adsorption by up to 0.04 eV (2.1%), a wider cell (where the site was the same) by 0.010 eV (0.5%), and more held layers by 0.02 eV (0.8%), where the percentages are of those energies' mean size.", "method": "Plane-wave PAW DFT in our DFT code. rev-vdW-DF2 made the structures and vibrations, from starts that learned potentials proposed, and r²SCAN+rVV10, optB88-vdW and RPBE are single points on those structures. optB88-vdW is close kin to rev-vdW-DF2, so their agreement shows little, and RPBE has no dispersion, so it binds large fragments too weakly. A star marks what is adsorbed. Each fragment is alone in its cell on a clean face, where a film that grows is crowded and rough. Energies are electronic, with no zero-point energy unless they say so. The slab is W64, with its lowest 32 atoms held, in a cell of 1.14 nm² by 25 Å, with a dipole correction. Its k-mesh is 3×3 for structures and 3×3 for energies, which are extrapolated from a Gaussian smearing of 0.2 eV. Each energy had a search for lower electronic states. rev-vdW-DF2's also tested for a magnet, and the other methods have spin only where it found one. Wavenumbers are with the slab held still, so by the reduced mass the stretch of a bond to one of its atoms is too low, by up to about half where that atom is much the lighter. Reactants and products are each at their lowest found, and apart, from runs that aren't among those timed here. For a metal complex that any cycle doses, a whole silane, H2, O2, O3 and N2O, that is only among the forms in which it lands from the gas. Free molecules and solids were relaxed in rev-vdW-DF2 too, in cells and meshes of their own, and each method has one cutoff for them and the slab. Atoms count as bonded within 1.22 times the sum of their covalent radii plus 0.1 Å, and hollows of different stacking aren't told apart.", "search": "The learned potential PET-MAD began 36 scans and 80 guesses with the bonds half made, and refined the lowest, which it also tried at 24 other places. Another learned potential climbed from 32 copies of the lowest tops. DFT tried 1 of the lowest paths, and a lower one may exist. Moves between sites and conformers are taken to be faster than the step. One calculator jumped between all these structures, which is the likely cause of any warning on its trajectory's energy.", "known_errors": ["Against 15 barriers of small molecules on Ru, Rh, Ir and NiAl, derived from measurements (three are those of functionals that match molecular beams, one of them RPBE), the mean absolute error was 0.41 eV (46% of the mean size) in rev-vdW-DF2, 0.50 (55%) in r²SCAN+rVV10, 0.35 (39%) in optB88-vdW and 0.16 (18%) in RPBE. On average rev-vdW-DF2 put the 7 from the gas 0.56 eV (77%) too low, the 5 splittings on the surface 0.29 eV (31%) too low and the 3 recombinations 0.28 eV (22%) too high. In rev-vdW-DF2, 29 differences between them of over 0.2 eV (0.87 on average) were 58% off, and 86% had the right sign. So rev-vdW-DF2 missed our pass mark (0.2 eV and 25%, with differences under 50% off and 85% right in sign). RPBE met it. Trends between faces are barely tested. No measured case had a halogen, a precursor or a large ligand, or was on Mo or a silicide.", "A random 162 steps were searched again on PET-MAD alone, about three times as hard and from another seed. In rev-vdW-DF2 its top was over 0.1 eV lower (about 14% of a typical barrier) in 24, and that much higher in 11. Only 10 of the lower ones were converged saddles that lead to the products, and those were at most 0.5 eV lower.", "As a test of the program alone, VASP made r²SCAN+rVV10 single points on the same structures for 1099 steps of smaller fragments without spin. Its barriers differed from our DFT code's by a mean 0.004 eV (0.6% of their mean size), and by at most 0.03."], "outcome": "The top is a saddle that was converged on DFT's forces, with a negative curvature along its mode. DFT relaxations from its two sides gave the structures before and after it. Those could stop at 0.05 eV/Å, so either may be a shelf and no true minimum.", "top_above_the_reactants_eV": {"rev-vdW-DF2": 0.82, "r²SCAN+rVV10": 0.79, "optB88-vdW": 0.93, "RPBE": 1.19, "range": "0.40 eV, 43% of their mean size (0.14 eV without RPBE)"}, "top_above_the_free_molecule_eV": {"rev-vdW-DF2": -0.24, "r²SCAN+rVV10": -0.45, "optB88-vdW": -0.2, "RPBE": 1.02, "range": "1.47 eV, 308% of their mean size (0.25 eV without RPBE)", "signs": "differ, but only by RPBE's"}, "reaction_energy_eV": {"rev-vdW-DF2": -1.02, "r²SCAN+rVV10": -1.29, "optB88-vdW": -0.78, "RPBE": -0.51, "range": "0.78 eV, 87% of their mean size (0.51 eV without RPBE)", "signs": "agree"}, "rates": {"about": "By transition-state theory, at kT/h over the highest in free energy of the top and the two sides, with no tunnelling, diffusion or count of equivalent paths. Where two fragments meet, a constant is per site, and is to be multiplied by both coverages. The adsorbate's atoms vibrate harmonically on a rigid slab, with imaginary modes and those under 50 cm⁻¹ raised to that, which understates the entropy of what is loosely bound.", "°C": [200, 300, 400], "forward": {"rev-vdW-DF2_zero_point_change_to_the_top_eV": -0.04, "rev-vdW-DF2_prefactor_over_the_top_at_300_°C_per_s": "5.1e+11", "log10_rate_constant_per_s": {"rev-vdW-DF2": [3.4, 4.8, 5.9], "r²SCAN+rVV10": [3.8, 5.1, 6.1], "optB88-vdW": [2.2, 3.8, 5.0], "RPBE": [-0.6, 1.6, 3.1], "range": [4.4, 3.5, 3.0], "range_without_RPBE": [1.6, 1.3, 1.1]}}, "backward": {"rev-vdW-DF2_zero_point_change_to_the_top_eV": 0.05, "rev-vdW-DF2_prefactor_over_the_top_at_300_°C_per_s": "3.7e+13", "log10_rate_constant_per_s": {"rev-vdW-DF2": [-6.6, -3.1, -0.6], "r²SCAN+rVV10": [-9.1, -5.1, -2.3], "optB88-vdW": [-5.2, -1.9, 0.4], "RPBE": [-5.1, -1.9, 0.5], "range": [4.0, 3.2, 2.8], "range_without_RPBE": [3.9, 3.2, 2.7]}}, "from_the_gas": {"about": "Of an ideal gas that is trapped at every collision, and then either leaves or takes this step, on 15 sites a nm².", "collisions_per_site_and_s_at_10_Pa": [8500.0, 7700.0, 7100.0], "log10_chance_per_collision": {"rev-vdW-DF2": [-2.8, -3.2, -3.4], "r²SCAN+rVV10": [-0.7, -1.4, -1.9], "optB88-vdW": [-3.3, -3.6, -3.7], "RPBE": [-16.2, -14.3, -12.8], "range": [15.5, 12.9, 10.9], "range_without_RPBE": [2.6, 2.2, 1.8]}}}, "in_rev-vdW-DF2": {"apart": {"Si(CH3)3(OH)*": "O to 1 W", "CH3*": "C to 3 W", "Si(CH3)2(OH)*": "Si to 3 W; O to 1 W"}, "along_the_path": {"before": {"eV_against_the_top_on_the_structures_mesh": -0.81, "parting_Si5–C6_Å": 1.86, "bonded": "O to 1 W"}, "top": {"eV_against_the_top_on_the_structures_mesh": 0.0, "parting_Si5–C6_Å": 1.96, "bonded": "Si to 2 W; C to 1 W; H to 1 W; O to 1 W"}, "after": {"eV_against_the_top_on_the_structures_mesh": -1.38, "parting_Si5–C6_Å": 3.33, "bonded": "Si to 3 W; C to 3 W; H to 1 W; O to 1 W"}}, "at_the_top": {"bonds_to_the_slab_Å": {"Si5–W(s)": [3.01, 3.16], "C6–W(s)": [2.55], "H9–W(s)": [2.12], "O14–W(s)": [2.11]}, "own_bonds_Å": {"C1–Si5": 1.9, "Si5–C6": 1.96, "Si5–C10": 1.89, "Si5–O14": 1.82}, "bader_charge_e": -0.31, "bader_charges_e": {"C1": -0.68, "Si5": 2.52, "C6": -0.76, "C10": -0.71, "O14": -1.35}, "work_function_eV": {"clean": 5.02, "with_it": 4.27}, "d_band_centre_of_the_bonded_atoms_when_clean_eV": 0.0, "largest_move_of_a_slab_atom_Å": 0.14, "wavenumbers_cm-1": "104i 41 59 77 92 104 167 187 198 237 246 284 315 380 455 508 553 605 638 672 691 728 791 802 825 887 1234 1238 1250 1291 1395 1396 1403 1411 1421 2508 2914 2924 2928 2980 2993 3010 3029 3029 3572", "structure_Å": "C1 0.00 0.00 4.03; H2 0.46 0.64 4.80; H3 -0.68 -0.70 4.54; H4 0.81 -0.59 3.56; Si5 -0.91 1.06 2.74; C6 0.50 2.42 2.65; H7 1.45 1.99 2.98; H8 0.08 3.08 3.43; H9 0.75 3.20 1.87; C10 -2.34 2.04 3.50; H11 -2.53 2.99 2.98; H12 -2.07 2.28 4.54; H13 -3.27 1.46 3.51; O14 -1.90 -0.37 2.18; H15 -1.72 -1.23 2.60; W(s) -1.71 -0.45 0.08; W(s) 0.12 2.16 0.14"}}, "notes": ["Si(CH3)3(OH)* is taken as it lands from the gas, with no full bond from its Si to the slab. A form with one may be much lower, and may be the one in which it lands on another face."], "run_times": ["a search for a fragment's poses with the learned potential PET-MAD (79 atoms): 607 s on 16 vCPUs (Intel Xeon).", "a search for a step's saddles with the learned potential PET-MAD (79 atoms): 4,012 s on 16 vCPUs (Intel Xeon).", "rev-vdW-DF2 search for a saddle and its ends in our DFT code, with the learned potential PET-MAD choosing the steps, 2 runs (79 atoms): 1,474 to 1,889 s each on 16 vCPUs (AMD EPYC).", "rev-vdW-DF2 relaxation of a slab in our DFT code (64 atoms): 78 s on 16 vCPUs (Intel Xeon).", "rev-vdW-DF2 single point on a slab in our DFT code, with a search for lower electronic states, 3 runs (64 to 79 atoms): 122 to 369 s each on 16 vCPUs (AMD EPYC, Intel Xeon).", "r²SCAN+rVV10 single point on a slab in our DFT code, with a search for lower electronic states, 2 runs (64 to 79 atoms): 151 to 218 s each on 16 vCPUs (AMD EPYC).", "optB88-vdW single point on a slab in our DFT code, with a search for lower electronic states, 2 runs (64 to 79 atoms): 45 to 69 s each on 16 vCPUs (AMD EPYC).", "RPBE single point on a slab in our DFT code, with a search for lower electronic states, 2 runs (64 to 79 atoms): 29 to 57 s each on 16 vCPUs (AMD EPYC).", "searches for saddles and their ends with a learned potential, and not DFT (79 atoms): 41 s on one shared H100.", "rev-vdW-DF2 force constants of an adsorbate by finite differences in our DFT code, 3 runs (79 atoms): 897 to 1,263 s each on 16 vCPUs (AMD EPYC)."]}